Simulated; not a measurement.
{"material": "amorphous Ge₃₀In₁₈Te₅₂", "nominal_atomic_percent": {"Ge": 30.0, "In": 18.0, "Te": 52.0}, "how_its_cells_were_made": "A learned potential (a NEP) cooled 6 melts of about 100 atoms (starting temperature 1200 K) at 0.7 to 2.1 K/ps, under 0.3 GPa, and another, PET-MAD, annealed them. VASP, in r²SCAN+rVV10 without spin, then relaxed each glass's atoms and volume at 0 K. The melts were cooled under a load, which was chosen to bring six trial glasses near their measured densities. So fast a quench leaves more disorder than a real glass has, and the composition may really crystallise or unmix.", "cell": "Number 1 of 6. One cell's values scatter about the glass's.", "atoms_in_the_cell": {"Ge": 30, "In": 18, "Te": 52}, "structure": {"method": "A learned potential's quench, last relaxed in r²SCAN+rVV10 by our DFT code.", "cubic_cell_side_angstrom": 14.744, "positions_angstrom": {"Ge": [[10.0, 0.45, 1.24], [14.25, 7.39, 11.61], [2.65, 1.49, 2.66], [1.64, 12.41, 3.22], [11.23, 9.07, 10.24], [5.46, 8.79, 1.74], [7.26, 9.12, 5.6], [2.58, 3.56, 1.04], [5.67, 13.61, 7.09], [10.33, 4.47, 5.24], [13.39, 14.06, 14.68], [13.26, 7.51, 7.35], [14.41, 6.04, 0.47], [0.62, 7.28, 5.79], [2.38, 13.78, 14.55], [6.72, 2.21, 6.98], [9.15, 8.44, 12.1], [8.15, 12.39, 4.98], [4.0, 9.69, 7.36], [13.08, 5.93, 3.89], [0.5, 11.43, 6.66], [1.6, 9.26, 7.04], [2.83, 2.43, 12.0], [0.15, 0.58, 5.71], [7.66, 6.17, 14.55], [6.04, 0.61, 5.15], [0.33, 4.18, 8.63], [8.82, 2.07, 8.29], [6.83, 7.54, 12.66], [14.15, 11.37, 8.97]], "In": [[6.52, 11.73, 13.81], [6.57, 5.3, 2.12], [6.99, 6.17, 8.23], [8.95, 9.57, 2.25], [13.81, 0.08, 9.66], [14.05, 3.51, 12.23], [13.26, 12.45, 12.48], [3.52, 1.09, 9.8], [6.07, 1.25, 0.43], [2.28, 10.6, 12.28], [10.6, 0.84, 11.62], [12.12, 2.0, 2.89], [10.86, 1.13, 6.81], [1.36, 8.94, 1.36], [7.28, 3.76, 11.32], [4.11, 4.53, 5.22], [11.91, 12.93, 4.05], [7.42, 10.59, 9.31]], "Te": [[5.62, 6.11, 10.84], [12.38, 2.56, 10.12], [4.67, 13.37, 9.48], [0.11, 4.02, 2.07], [5.15, 7.57, 6.35], [10.9, 4.76, 2.57], [11.37, 12.78, 1.22], [12.3, 9.95, 7.61], [12.79, 9.56, 12.58], [4.22, 14.23, 1.85], [9.74, 7.94, 0.02], [12.81, 13.81, 6.9], [12.34, 6.58, 9.7], [8.97, 4.18, 13.55], [4.99, 11.44, 5.71], [8.06, 14.36, 14.07], [4.96, 9.12, 13.67], [2.22, 5.57, 7.17], [12.59, 5.63, 13.38], [10.21, 10.6, 4.6], [4.28, 13.14, 12.82], [4.78, 9.79, 9.85], [3.78, 5.62, 2.64], [1.67, 4.7, 11.01], [8.62, 11.06, 11.93], [6.98, 4.5, 5.73], [11.76, 1.49, 14.08], [1.82, 7.03, 14.09], [6.74, 11.28, 1.89], [8.11, 7.26, 3.73], [1.0, 9.21, 9.63], [14.21, 11.02, 4.24], [8.22, 12.87, 7.73], [11.26, 7.03, 5.65], [5.0, 3.21, 13.38], [12.65, 3.1, 5.83], [7.98, 0.99, 10.58], [11.41, 13.21, 10.35], [3.29, 9.59, 3.2], [9.25, 4.52, 9.11], [0.95, 13.36, 11.17], [1.16, 1.64, 8.27], [0.31, 0.19, 2.81], [8.76, 8.44, 8.02], [0.95, 1.78, 13.72], [3.49, 1.74, 5.2], [0.78, 11.61, 0.51], [5.02, 3.22, 8.7], [13.45, 7.98, 1.98], [2.07, 13.42, 6.12], [9.5, 0.04, 4.51], [7.22, 2.6, 2.59]]}}, "density": {"method": "The volume that VASP's r²SCAN+rVV10 gave after the learned potential's quench.", "known_error": "It was about 4% under the measured density in 32 chalcogenide glasses and films.", "g_per_cm3": 5.64}, "thermal_conductivity": {"method": "Calculated by the harmonic theory of Allen and Feldman, in r²SCAN+rVV10 without spin, by our plane-wave PAW DFT code. That relaxed the cell's atoms again at its volume, to 0.003 eV/Å, and found its force constants by perturbation theory, at 300 eV and Γ. They were interpolated to 4×4×4 wavevectors. The long-ranged forces of the Born charges are left out in this cell, where the filled and empty levels at that k-point, which may be a defect's, lie within 0.5 eV, and the levels there are smeared by 0.05 eV. A mode's diffusivity sums its couplings to the others by the heat flux, and we gave that sum's delta function a Gaussian's standard deviation of 0.32 meV, which is four spacings of the lower half of the modes. The modes have Bose–Einstein statistics, and the structure is frozen at every temperature. Anharmonicity, the long free paths of sound waves, any electrons' heat and a film's interfaces are left out.", "known_error": "It usually reads low, and it failed its check on changes. For about 35 chalcogenide glasses and films at room temperature, it gave a median of about 0.75 of the measured value, and 0.6 to 1.15 for eight in ten. Most bulk selenides read about 0.7, as did Ge₂Sb₂Te₅, the best-measured film, while one laboratory's films and two Te-rich glasses mostly read high. It followed the changes among bulk Ge–Ga–Se glasses, but among like tellurides it did worse than assuming none. Other temperatures are unchecked, and many such glasses soften or crystallise below 600 K.", "at_300_k_w_per_m_k": 0.158, "along_x_y_and_z_at_300_k_w_per_m_k": [0.147, 0.163, 0.164], "by_temperature_w_per_m_k": {"100 K": 0.148, "150 K": 0.154, "200 K": 0.156, "250 K": 0.157, "300 K": 0.158, "400 K": 0.159, "500 K": 0.159, "600 K": 0.159}}, "notes_on_the_results": {"remarks": ["2 of the 6 melts showed Bragg peaks at first, and ended amorphous only when cooled again, faster."]}, "run_times": ["r²SCAN+rVV10 relaxation, perturbation theory and Allen–Feldman sums in our DFT code (100 atoms): 979 s on 16 vCPUs (AMD EPYC)."]}